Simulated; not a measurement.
{"formula": "SrSiO3", "space_group": "Pm-3m", "property": "electronic permittivity and Born charges", "method": {"name": "HSE06 perturbation theory, with the ions held, on the structure from r²SCAN", "program": "dft", "known_error": "In our tests of HSE06 on 19 crystals without moments, the electronic permittivity was typically 2% from the measured one, and at worst 35% too low."}, "notes": ["The indices and the reflectance, at normal incidence, hold well below the gap and above the vibrations, and the polarisability is by Clausius and Mossotti's relation.", "Tensors have x along a and y in the plane of a and b, and a Born tensor is that of the atom at its site's listed position, with a row for each direction of the field.", "The structure's stability wasn't tested in HSE06.", "The remaining notes are on the crystal's structure and ground state.", "The gap in r²SCAN is typically 20 to 30% too narrow, by our tests."], "caution": "The crystal's structure or ground state is in some doubt; see the notes after the results.", "values": {"electronic_permittivity": 3.6, "refractive_index": 1.9, "principal_refractive_indices": [1.897, 1.897, 1.897], "birefringence": 0.0, "reflectance_below_the_gap": 0.096, "electronic_polarisability_Å3_per_formula_unit": 5.42, "electronic_permittivity_tensor": [[3.6, 0, 0], [0, 3.6, 0], [0, 0, 3.6]], "born_charges_e": [{"site": "Sr", "mean": 2.6}, {"site": "Si", "mean": 4.27}, {"site": "O", "mean": -2.29, "tensor": [[-3.17, 0, 0], [0, -1.85, 0], [0, 0, -1.85]]}]}, "measured": ["Measured on SrSiO3 (monoclinic): refractive index 1.637 (at 589 nm, larger of two listed indices).", "Measured on SrSiO3 (monoclinic): refractive index 1.599 (at 589 nm, smaller of two listed indices)."], "structure": {"cell": {"a": 3.658}, "sites": [["Sr", "1a", 0, 0, 0], ["Si", "1b", 0.5, 0.5, 0.5], ["O", "3c", 0, 0.5, 0.5]], "relaxed_in": "r²SCAN", "starting_structure": "a calculated one from the Materials Project"}, "ground_state": {"method": "r²SCAN", "program": "dft", "energy_above_hull_meV_per_atom": 278, "magnetic_order": "none"}, "notes_on_the_results": {"notes": ["The remaining notes are on the crystal's structure and ground state.", "The crystal lies 278 meV per atom above another structure of this formula, a measured one (COD 2006166) in space group C2/c."]}, "run_times": {"this_property": ["HSE06 single point (5 atoms, 54 k-points): 5 s on 16 vCPUs (AMD EPYC).", "HSE06 DFPT permittivity and Born charges with their ground state (5 atoms, 54 k-points, 96-point k-mesh for the field's response in a reduced basis, 768-point k-mesh for the sum of the electric susceptibility, 4×4×4 k-mesh for the exact exchange in that response): 85 s on 16 vCPUs (AMD EPYC).", "Together these used 24 vCPU-minutes."]}}